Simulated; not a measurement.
{"formula": "KSmIn2Br6", "space_group": "R3", "property": "effective masses", "method": {"name": "r²SCAN+rVV10 without spin–orbit coupling or phonons, as the bare bands' conductivity masses, averaged over each edge's carriers at 300 K", "program": "Our DFT code and BoltzTraP2 26.3.1"}, "notes": ["A carrier's mass is the harmonic mean over directions.", "The distance to the next band is the least at one k-point, among the states within 0.1 eV of the edge.", "Spin–orbit coupling on its heavy atoms can change the masses markedly.", "Real 4f levels, which are left out, can lie within the gap, and then take the place of a band edge.", "Coordinates of k are in the reciprocal axes of the conventional cell.", "The remaining notes are on the crystal's structure and ground state.", "Sm is calculated as trivalent, with its 4f electrons held in the core, so their moment and levels are left out. Its PAW file is pslibrary's, regenerated with an added f projector that was set by agreement with VASP.", "Sm's empty 4f level may really lie below the conduction band, and narrow the gap.", "The gap in r²SCAN+rVV10 is usually too narrow, unless a real 4f level lies inside it."], "caution": "Some of these results are doubtful; see the notes after them.", "values": {"electron_mass_mₑ": 1.6, "electron_masses_by_direction_mₑ": {"in the ab plane": 1.8, "along c": 1.4}, "electron_density_of_states_mass_mₑ": 5.2, "effective_density_of_conduction_states_at_300_K_per_cm3": 3e+20, "conduction_bottom_at": "near k = (0.51, −0.33, 0.89)", "distance_to_the_next_conduction_band_eV": 0.08, "hole_mass_mₑ": 4.0, "hole_masses_by_direction_mₑ": {"in the ab plane": 3.0, "along c": 13}, "hole_density_of_states_mass_mₑ": 6.7, "effective_density_of_valence_states_at_300_K_per_cm3": 4.4e+20, "valence_top_at": "Γ", "distance_to_the_next_valence_band_eV": 0.16}, "structure": {"cell": {"a": 8.206, "c": 18.774}, "sites": [["K", "3a", 0, 0, 0], ["Sm", "3a", 0, 0, 0.4836], ["In", "3a", 0, 0, 0.2606], ["In", "3a", 0, 0, 0.7761], ["Br", "9b", 0.0081, 0.4054, 0.2258], ["Br", "9b", 0.0691, 0.6742, 0.0517]], "relaxed_in": "r²SCAN+rVV10", "starting_structure": "a calculated one from the Alexandria database"}, "ground_state": {"method": "r²SCAN+rVV10", "program": "our DFT code", "energy_above_hull_meV_per_atom": 69, "magnetic_order_without_4f_moments": "none"}, "notes_on_the_results": {"notes": ["The remaining notes are on the crystal's structure and ground state.", "The crystal's relaxation moved far from the starting structure."], "on_the_method": {"known_error": "We have no test on bands as narrow as its holes', whose masses depend strongly on the functional, and whose real carriers often hop as small polarons."}}, "run_times": {"this_property": ["Our DFT code, r²SCAN+rVV10 single point with band energies, 2 runs (10 atoms, 3×3×3 k-mesh): 8 s (bands at 30 k-points) and 8 s (bands at 1 k-point) on 4 vCPUs (AMD EPYC).", "Our DFT code, r²SCAN+rVV10 single point with band energies, 4 runs (10 atoms, 3×3×3 k-mesh): from 16 s (bands at 269 k-points) to 30 s (bands at 320 k-points) on 16 vCPUs (Intel Xeon), summing to 93 s.", "BoltzTraP2, band interpolation and Boltzmann transport (10 atoms, 6 bands, 491 irreducible k-points): 6 s on 4 vCPUs (AMD EPYC).", "Together these used 26 vCPU-minutes."]}}